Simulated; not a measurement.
{"formula": "La3Rh2", "space_group": "P-3m1", "property": "relaxed structure and formation energy", "method": {"name": "r²SCAN", "program": "dft", "known_error": "On alloys and other crystals with few anions or none in our tests, it missed measured formation enthalpies by 0.05 eV per atom and volumes by 1.5% on average. Its competing phases and elements may have used any of our builds. Put on one zero, their energies agreed within 0.13 meV per atom in nine of ten, but about one magnetic run in fifty ended in another state."}, "notes": ["A learned potential took the relaxation's first steps, and DFT finished it. No distortion of lower symmetry was looked for, except any that an order of spins or orbitals brings, so the crystal may be unstable against one.", "The hull is built from a list of measured and predicted phases of these elements, in the same method. Most of those were relaxed by a learned potential and then loosely by DFT, which in a few left the potential's cell as it was.", "In our tests the cohesive energies of 22 transition metals missed by 0.4 eV per atom on average, and a compound carries its elements' errors in proportion.", "The states at the Fermi level are averaged over about 0.1 eV.", "A label such as La1 counts that element's sites, in the structure's order.", "The formation energy is relative to double hcp La and fcc Rh."], "values": {"formation_energy_eV_per_atom": -0.66, "energy_above_hull_meV_per_atom": 40, "cohesive_energy_eV_per_atom": 5.2, "band_gap_eV": 0.0, "states_at_fermi_level_per_eV_per_atom": 0.78, "unenhanced_sommerfeld_coefficient_mJ_per_K2_per_mol_of_atoms": 1.84, "density_g_per_cm3": 7.07, "volume_Å3_per_atom": 29.23, "magnetic_order": "none", "dimensions_of_bonding": 3, "is_polar": false, "nearest_neighbours_Å": {"La–Rh": 2.8}, "neighbours": {"La1": "6 Rh at 3.02 Å [octahedron]", "La2": "3 Rh at 2.80 Å and 6 La (3 at 3.96 and 3 at 3.99 Å)", "Rh": "6 La (3 at 2.80 and 3 at 3.02 Å) [octahedron, angles 86 to 99°]"}, "lowest_mixture_of_other_formulas": [{"formula": "La5Rh3", "space_group": "P-1", "share_of_atoms": 0.533, "formation_energy_eV_per_atom": -0.67, "structure_is_from": "Alexandria"}, {"formula": "La4Rh3", "space_group": "I-43d", "share_of_atoms": 0.467, "formation_energy_eV_per_atom": -0.736, "structure_is_from": "the Materials Project"}], "energy_above_that_mixture_meV_per_atom": 40}, "structure": {"cell": {"a": 4.245, "c": 9.364}, "sites": [["La", "1a", 0, 0, 0], ["La", "2d", "1/3", "2/3", 0.3317], ["Rh", "2d", "1/3", "2/3", 0.8121]], "relaxed_in": "r²SCAN", "before_relaxation": {"source": "a calculated one from the Alexandria database", "space_group": "P-3m1", "cell": {"a": 4.257, "c": 9.386}, "sites": [["La", "1a", 0, 0, 0], ["La", "2d", "1/3", "2/3", 0.3324], ["Rh", "2d", "1/3", "2/3", 0.8137]]}}, "notes_on_the_results": {"notes": ["Another structure of this formula, one from the Materials Project in space group R-3, lies 23 meV per atom below the crystal. That structure has a formation energy of −0.683 eV per atom and 26.5 Å³ per atom, and is listed with 15 atoms in its primitive cell. On its own mesh of k-points, that structure's gap is zero in r²SCAN. The Materials Project or the COD lists a sample in that space group.", "No lower state came from starting with parallel or opposed spins. The first, coarse run had moments, which died in the relaxation."]}, "run_times": {"relaxation_and_ground_state": ["The learned potential PET-MAD, first guess at the structure, which DFT may not use (5 atoms): 16 s on 4 vCPUs (Intel Xeon).", "r²SCAN single point, 11 runs: from 4 s (5 atoms, 288 k-points, light settings) to 29 s (10 atoms, 144 k-points, spin-polarised, light settings) on 4 vCPUs, summing to 3.0 min.", "r²SCAN single point, 2 runs (10 atoms, 144 k-points, spin-polarised, light settings): 18 to 21 s each on 16 vCPUs (Intel Xeon).", "r²SCAN relaxation (5 atoms, 300 k-points, spin-polarised, 7 steps): 20 s on 16 vCPUs (Intel Xeon).", "r²SCAN single point with band energies (5 atoms, 405 k-points, bands at 192 k-points): 24 s on 4 vCPUs (Intel Xeon).", "Together these used 30 vCPU-minutes."]}}